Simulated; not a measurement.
{"formula": "Mg5InAl", "space_group": "P4/mmm", "property": "orbital make-up of the electronic states", "method": {"name": "r²SCAN, with Löwdin's projections of the states", "program": "our DFT code", "known_error": "In our tests on 61 crystals, our DFT code and VASP agreed within 0.05 eV on a centre and 1 point on a share nine times in ten, but another choice of orbitals often changes a share by 10 to 60% of itself, and typically moves a centre by 0.1 eV, or by 0.3 for an early metal's d and 0.7 for a metal's p."}, "notes": ["Our DFT code projects the states on free atoms' orbitals, made orthogonal by Löwdin's method, and our own script averages over energy, so counts and shares are approximate.", "A shell's centre is the mean energy of the middle 80% of its filled states, over all its element's atoms, and its marks are the means around their 10% and 90% points. Its count includes its share of the bonds, so a formally empty shell has one too.", "Energies are from the Fermi level, and states are counted down to −17 eV. A shell may have gaps between its marks, so its centre is a mean and needn't be a level. Weight in a distant band can pull a mark far out, and the centre too.", "Densities of states are of both spins, and are converged to about 5%, except beside narrow peaks and in dips. Those at the Fermi level are averaged over about 0.1 eV, so beside a steep edge they take in its tail.", "These states are calculated without spin–orbit coupling, which would split In 5p."], "caution": "Some of these results are doubtful; see the notes after them.", "structure": {"cell": {"a": 4.628, "c": 7.578}, "sites": [["Mg", "1a", 0, 0, 0], ["Mg", "4i", 0, 0.5, 0.2855], ["In", "1c", 0.5, 0.5, 0], ["Al", "1d", 0.5, 0.5, 0.5]], "relaxed_in": "r²SCAN", "starting_structure": "a calculated one from the Alexandria database"}, "values": {"filled_shells": {"In 5s": {"electrons_per_atom": 1.7, "centre_eV": -5.43, "lower_mark_eV": -7.7, "upper_mark_eV": -1.6}, "In 5p": {"electrons_per_atom": 3.3, "centre_eV": -2.66, "lower_mark_eV": -5.4, "upper_mark_eV": -0.6}, "Al 3p": {"electrons_per_atom": 3.6, "centre_eV": -2.19, "lower_mark_eV": -4.7, "upper_mark_eV": -0.5}}, "states_at_the_fermi_level_per_eV_per_atom": 0.32, "mean_states_per_eV_per_atom_in_ranges_from_the_fermi_level": {"−1.5 to 0 eV": 0.4, "−0.3 to 0 eV": 0.33, "0 to 0.3 eV": 0.33, "0 to 1.5 eV": 0.39}, "shares_at_the_fermi_level_percent": {"Al 3p": 25, "In 5p": 20, "In 5s": 4, "the rest": 51}, "states_at_the_fermi_level_per_eV_per_atom_of_its_element": {"In 5s": 0.091, "In 5p": 0.46, "Al 3p": 0.57}}, "ground_state": {"method": "r²SCAN", "program": "our DFT code", "energy_above_hull_meV_per_atom": 96, "magnetic_order": "none"}, "notes_on_the_results": {"notes": ["Within 1.5 eV of the Fermi level the density of states, per eV and atom and averaged over about 0.1 eV, is highest (0.46) at +1.15 eV. Within 1.5 eV of the Fermi level it is lowest (0.32) at +0.05 eV.", "The rest of the states lies in shells that aren't named, such as most elements' outer s, or in no orbital, as between the atoms. At the Fermi level it is so large that the named shells are a poor description. Most metals' empty p shells aren't projected on, so their neighbours' counts and shares take in part of that weight."]}, "run_times": {"this_property": ["Our DFT code, r²SCAN single point with density of states (7 atoms, 320 k-points, 1,764-point k-mesh for the density of states): 48 s on 4 vCPUs (Intel Xeon)."]}}